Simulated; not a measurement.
{"molecule": "GeHEt3", "what": "The cross section and rate for the ionisation of triethylgermane by electrons, with its polarisability, in the gas", "formula": "C6H16Ge", "ligands": {"Et": "ethyl"}, "about": "Each species is calculated as one molecule in vacuum, in its lowest form found. Molecules are chosen to fill series, and some have never been made.", "series": ["The ions of MHEt3, in the gas", "The ions of GeEt3X, in the gas", "The ions of GeHX3, in the gas", "The ions of GeH₄₋ₙEtₙ, in the gas", "The ions of GeHEtₙ, in the gas"], "method": {"structure": "The lowest form found of the neutral, a singlet, from starts that the learned potential OrbMol-v2 proposed. It was relaxed in ωB97X-D3(BJ), in PySCF.", "cross_section": "The binary-encounter-Bethe (BEB) model of Kim and Rudd (Phys. Rev. A 50, 3954), a formula with no fitted constant, on the binding and kinetic energies of Hartree–Fock orbitals from PySCF 2.15.1. Those are in def2-TZVP. The level with the largest share (98%) of the orbital that ωB97X-D3(BJ)'s ion lacks is moved to ωB97M-V's vertical ionisation energy, as is any that lies above that, and the others keep Hartree–Fock's energies, which are often too deep. The rates depend strongly on those levels, so they're rougher than the peak. It's the total over all the ions that a collision gives, but leaves out excitation followed by autoionisation. Orbitals of like energies are listed together. Atoms beyond Ne have that basis uncontracted, and SBKJC core potentials, after Huo and Kim (Chem. Phys. Lett. 319, 576). Ionisation from those cores is left out.", "on_G₀W₀'s_levels": "The same sum, on ωB97X-D3(BJ)'s orbitals in that basis, with their binding energies from PySCF's G₀W₀ (density-fitted, by analytic continuation), and with no level moved. Each estimates a band of the photoelectron spectrum, without spin–orbit coupling, though beyond about 20 eV a real band often breaks up into satellites. Levels that DFT puts deeper than 40 eV only keep DFT's energies, and are marked so. A level's make-up is Löwdin's, in the free atoms' orbitals.", "dipole_and_polarisability": "ωB97M-V without its VV10 term, in PySCF, with all electrons in x2c-TZVPPall and diffuse functions. The polarisability is the electronic part alone, from the dipole in small static fields."}, "checks_against_measurements": ["On 13 measured peak cross sections of main-group molecules (etchants, CO2 and halides of Si, Ga, Ge and Sn), BEB on Hartree–Fock's levels is off by a mean of 1.54 Å² (20.6%), and it misses the limits that were set beforehand (20% in values, 50% in their differences, and 85% of those with the right sign). Its mean signed error is -9.8%, and its largest is 3.71 Å². Its differences between related molecules are 38% off, and 10 of the 11 that are clearly not zero have the right sign. On those 13, BEB on G₀W₀'s levels is off by 22.7%, and misses the limits too. On 7 more (alcohols, oxides of nitrogen and C2H2), which are too few to judge, the two are off by 12.5% and 20.6%, or 16.1% and 19.5% with a rough value for SiMe4.", "The rates, and the cross sections away from the peak, aren't checked.", "On 240 measured photoelectron bands up to 20 eV, of 50 small closed-shell molecules with no metal (matched in order), G₀W₀ is off by a mean of 0.24 eV (1.6%) and at most 1.0 eV, which passes the limit of 3% that was set beforehand. On 58 measured first bands of closed shells, many with heavy atoms, G₀W₀ is off by a mean of 0.15 eV (1.3%) and at most 0.5 eV, which passes the limit of 3% that was set beforehand. Radicals' aren't checked.", "On 16 measured polarisabilities (of hydrides, halides, three metallocenes and OsO4), ωB97M-V is off by a mean of 0.31 Å³ (3.6%), which passes the limit of 6% that was set beforehand, as do its trends. It had no case like this one, so this counts as unchecked."], "vertical_ionisation_energy_eV": {"ωB97M-V": 9.55, "PBE0-D3(BJ)": 9.27, "r²SCAN-D4": 9.08, "B2GP-PLYP-D3(BJ)": 9.5, "CCSD(T)": 9.67}, "Hartree–Fock_orbitals_[binding_eV,kinetic_eV,electrons]": [[10.5, 28.8, 4, "moved to the ionisation energy"], [11.4, 20.9, 2], [13.1, 28.3, 2], [13.4, 27.3, 4], [13.8, 31.1, 4], [14.1, 29.9, 2], [14.8, 26.2, 2], [15.4, 25.8, 4], [16.0, 24.3, 2], [16.6, 22.5, 4], [18.1, 18.8, 2], [22.4, 33.1, 4], [23.2, 30.0, 2], [27.4, 34.6, 4], [27.9, 31.6, 2], [305.2, 435.9, 12]], "BEB_cross_section_Å²": {"10 eV": 0.138, "12 eV": 0.859, "15 eV": 2.68, "20 eV": 7.39, "30 eV": 14.2, "50 eV": 19.7, "70 eV": 20.7, "100 eV": 19.9, "200 eV": 15.5, "500 eV": 8.93, "1000 eV": 5.37}, "its_peak": {"eV": 71, "Å²": 20.7}, "BEB_rate_coefficient_for_Maxwellian_electrons_m³_per_s": {"kT = 2 eV": {"value": 4.8e-16, "with_the_methods'_highest_and_lowest_ionisation_energies": [4.6e-16, 6e-16]}, "kT = 3 eV": {"value": 4e-15, "with_the_methods'_highest_and_lowest_ionisation_energies": [3.8e-15, 4.5e-15]}, "kT = 5 eV": {"value": 2.7e-14, "with_the_methods'_highest_and_lowest_ionisation_energies": [2.6e-14, 2.9e-14]}, "kT = 10 eV": {"value": 1.4e-13, "with_the_methods'_highest_and_lowest_ionisation_energies": [1.4e-13, 1.5e-13]}}, "on_G₀W₀'s_levels": {"G₀W₀_levels_[binding_eV,kinetic_eV,electrons,make-up]": [[9.9, 29.6, 4, "63% C 2p"], [10.8, 21.6, 2, "46% H 1s, 27% C 2p"], [12.4, 29.0, 2, "52% C 2p, 47% H 1s"], [12.6, 27.8, 4, "52% C 2p, 46% H 1s"], [12.9, 31.7, 4, "72% C 2p, 25% H 1s"], [13.2, 30.0, 2, "73% C 2p"], [13.9, 27.2, 2, "60% C 2p, 31% H 1s"], [14.5, 26.5, 4, "66% C 2p, 30% H 1s"], [15.0, 24.7, 2, "65% C 2p, 30% H 1s"], [15.5, 22.7, 4, "64% C 2p, 29% H 1s"], [16.6, 20.1, 2, "46% C 2p, 23% H 1s"], [20.0, 34.0, 4, "38% C 2s, 36% H 1s"], [20.6, 30.1, 2, "35% C 2s, 31% H 1s"], [23.9, 35.5, 4, "60% C 2s, 29% H 1s"], [24.3, 31.8, 2, "58% C 2s, 27% H 1s"], [279.3, 435.5, 12, "99% C 1s", "DFT's"]], "BEB_cross_section_Å²": {"10 eV": 0.0203, "12 eV": 0.76, "15 eV": 3.13, "20 eV": 8.51, "30 eV": 16.1, "50 eV": 21.8, "70 eV": 22.6, "100 eV": 21.7, "200 eV": 16.7, "500 eV": 9.59, "1000 eV": 5.75}, "its_peak": {"eV": 69, "Å²": 22.6}, "BEB_rate_coefficient_for_Maxwellian_electrons_m³_per_s": {"kT = 2 eV": 5e-16, "kT = 3 eV": 4.4e-15, "kT = 5 eV": 3e-14, "kT = 10 eV": 1.6e-13}, "agreement": "Its first level, at 9.90 eV, is 3% above ωB97M-V's vertical ionisation energy without its spin–orbit shift. Its peak is 9% above that on Hartree–Fock's levels, and its rate at kT = 3 eV is 10% above theirs."}, "in_ωB97M-V": {"dipole_moment_D": 0.55, "mean_polarisability_Å³": 16.0}, "atoms_in_ωB97X-D3(BJ)_Å": "Ge 0.000 0.000 0.000; H -1.227 0.297 -0.899; C -1.176 1.090 2.441; C -0.595 -0.200 1.855; H -1.524 0.953 3.478; H -0.427 1.899 2.450; H -2.034 1.449 1.849; H 0.265 -0.544 2.454; H -1.339 -1.013 1.891; C 1.460 -1.519 -2.022; C 0.865 -1.645 -0.617; H 1.924 -2.460 -2.361; H 0.690 -1.246 -2.762; H 2.237 -0.738 -2.060; H 1.648 -1.913 0.112; H 0.121 -2.459 -0.581; C 2.506 1.275 0.736; C 1.262 1.494 -0.128; H 3.049 0.362 0.438; H 2.243 1.161 1.801; H 3.216 2.116 0.663; H 0.740 2.418 0.168; H 1.541 1.626 -1.186", "run_times": ["ωB97X-D3(BJ) relaxations of a neutral species, with its vibrations, and its single points in four functionals and with spin–orbit coupling, and its ions at that structure, its Hartree–Fock orbitals and its dipole in small fields, in PySCF (23 atoms): 943 s on 8 vCPUs (AMD EPYC).", "ωB97X-D3(BJ) single points of a neutral and its cation, with the neutral's Hartree–Fock orbitals and G0W0 levels, in PySCF (23 atoms): 107 s on 8 vCPUs (AMD EPYC)."]}